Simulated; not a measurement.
{"formula": "Rh2CoSb", "space_group": "I4/mmm", "property": "surface energy and work function", "of": {"face": "(1 0 1)", "termination": "half a plane of Sb, with Rh at 0.88 Å beneath it as cut"}, "method": {"name": "r²SCAN on a slab", "program": "dft", "known_error": "In our r²SCAN tests on four faces of Fe and Ni, work functions were 0.25 to 1.0 eV too low, and Fe's mean surface energy matched measurement; other magnets' are untested."}, "notes": ["The slab was started in the crystal's magnetic order, and no other was tried at the face.", "The surface stress is rough: in our test on one face of a metal, it went from 0.8 to 1.9 N/m with the mesh and the thickness.", "The moments are sizes, for each element's outermost atoms, however deep those lie. Each is within a sphere whose radius is about 0.4 of its atom's shortest bond, so a change in that bond at the face changes the value by that alone.", "The cut leaves half of one plane on each side, and a face that ends in a whole plane can have very different values.", "The cut breaks 24.1 Rh–Sb (2.70 Å), 12.1 Co–Sb (2.85 Å), 12.1 Rh–Co (2.70 Å) and 12.1 Rh–Rh (2.85 Å) bonds per nm², for the two new faces together.", "The slab is bare and stoichiometric. A learned potential (PET-OMat) chose its cut and starting positions, from which r²SCAN relaxed it. A reconstruction may have been missed, and no other thickness was tried.", "The values leave out spin–orbit coupling.", "The remaining notes are on the crystal's structure and ground state.", "r²SCAN puts the magnetic metals Cr, Fe and Co too low in energy beside many of their compounds, so one that has been made can seem unstable, most of all where that element is among its competing phases.", "r²SCAN can give a metal moments that are too large, or that the real one lacks, and can choose the wrong order."], "values": {"surface_energy_J_per_m2": 1.81, "work_function_eV": 4.71, "tensile_surface_stress_averaged_over_directions_N_per_m": 2.7, "outer_atoms_move_out_from_slab_middle_A": {"Sb": -0.02}, "moment_within_spheres_of_topmost_atoms_μB": {"Co": 2.23}, "their_moment_within_spheres_in_the_crystal_μB": {"Co": 1.98}}, "structure": {"cell": {"a": 4.026, "c": 7.189}, "sites": [["Rh", "4d", 0, 0.5, 0.25], ["Co", "2a", 0, 0, 0], ["Sb", "2b", 0, 0, 0.5]], "relaxed_in": "r²SCAN", "starting_structure": "a calculated one from the Materials Cloud three-dimensional crystals database, as copied in the data set Massive Atomic Diversity", "slab": {"atoms": 24, "thickness_A": 10.5, "surface_cell": {"a": 4.58, "b": 7.31, "gamma": 98.3}}}, "ground_state": {"method": "r²SCAN", "program": "dft", "energy_above_hull_meV_per_atom": 46, "magnetic_order": "ferromagnetic"}, "notes_on_the_results": {"notes": ["Another cut of this face gives 1.85 J/m², as the mean of its two sides."]}, "run_times": {"this_property": ["The learned potential PET-OMat, first guess at the structure, which DFT may not use (4 atoms): 8 s on 4 vCPUs (AMD EPYC).", "The learned potential PET-OMat, screening and relaxations of candidate slabs, 3 runs (at most 96 atoms): from 19 s (1 face) to 2.1 min (13 faces) on 16 vCPUs, summing to 3.1 min.", "r²SCAN relaxation in a fixed cell, 4 runs (spin-polarised, cell with vacuum): from 59 s (12 atoms, 81 k-points, 5 steps) to 4.4 min (24 atoms, 40 k-points, 11 steps) on 16 vCPUs (AMD EPYC), summing to 7.5 min.", "r²SCAN single point, 6 runs (spin-polarised): from 46 s (8 atoms, 1,900 k-points) to 2.9 min (24 atoms, 96 k-points, cell with vacuum) on 16 vCPUs (AMD EPYC), summing to 8.8 min.", "r²SCAN single point, 2 runs (4 atoms, spin-polarised): 80 s (3,724 k-points) and 81 s (3,600 k-points) on 4 vCPUs (AMD EPYC).", "Together these used 5.4 vCPU-hours.", "These runs were for 4 cuts of its faces together."]}}